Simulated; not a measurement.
{"material": "amorphous SrO on InAs", "family": "amorphous insulators on silicon, germanium and other cubic channels", "design": {"channel": "InAs", "host": "Sr", "guest": null, "share": 0.1, "nitrogen": 0}, "what": "band alignment of amorphous SrO and InAs(001), as the mean of 10 stacks", "method": "A stack is periodic, with two abrupt interfaces on InAs(001), and has no native oxide, interlayer or hydrogen. No fixed charge is added. Both of the channel's faces end in In. The insulator has just enough extra anions to take the electrons of the faces' cut bonds. The insulator was melted and quenched between the faces by the learned potential PET-MAD, with every mass set to 25 u, under restraints that keep the channel whole, its back bonds free of anions, the anions apart and the film unpolarised. Then r²SCAN relaxed it for up to about eight steps at one k-point, with the channel's inner planes held, and lined up the two sides by the potentials at their atoms. The insulator's edges are medians over 5 cells of the glass alone, which PET-MAD quenched and r²SCAN relaxed. They are from PBE0 with 1/ε∞ of exact exchange, in one snapshot of PET-MAD's zero-point and 300 K vibrations. The channel's edges are HSE06's at r²SCAN's lattice, with the valence edge raised as spin–orbit coupling raises r²SCAN's. The code is our DFT code, but for the channel's lattice and spin–orbit shift and the glass's ε∞, which are VASP's. VASP is version 6.6.1, in our patched build r9 for the channel, and our patched build r10 for the permittivity. Stacks and cells of the glass are tested by their structures, with limits of our own, and those that fail are left out of the means. A stack fails if no chain of bonds leads through its insulator, if it holds a molecule of N₂, or if it partly crystallised. A cell of the glass fails for either of the last two reasons, and also counts as partly crystallised if neighbouring cations' bond-order vectors q₆ overlap by over 0.5 on average. One with a bond between two anions is also run in r²SCAN on 2×2×2 k-points, and fails unless it has a gap of at least 0.5 eV there. Any that fail several tests are counted under only one. The method's own check against measurements was made without these tests. PET-MAD gives forces in two ways, as the gradient of its energy and by a quicker direct prediction, which needn't agree with it. The glass alone was quenched with the gradient. The stacks, and the glasses in the method's own check against measurements, were quenched with the direct forces. On average, the middles of the stacks' films are 92% as dense as the glass. The optical permittivity is from r²SCAN in VASP.", "check_against_measurements": {"summary": "This method failed its check, against internal photoemission from one group on 12 channels and photoemission from seven groups on silicon. Between channels, a change in the insulator's conduction edge over the channel's valence edge was 0.68 eV off (root mean square), where 0.5 was allowed and predicting no change gives 0.70. A change of insulator was 0.69 eV off for electrons, against 0.64, and 0.87 for holes, against 0.92. Without silica, both were about twice as far off as predicting no change. Against internal photoemission, the conduction edges of insulators other than silica lay 0.5 eV too low on silicon, on average, and 0.5 eV too high on germanium. Barriers for holes were 0.7 eV too high on average, and Al₂O₃'s and HfO₂'s on silicon 0.9 to 2.3 eV too high. Nine of the alloy channels weren't compared, SiGe among them. The channel's gap, which the barrier for electrons subtracts, is unchecked, as are the density, the permittivity and the bonds.", "properties": {}}, "caveats": ["The potential feels no long-range field, and it sets where the ions near the interface end up, and so the interface's dipole. Melting eight pairs again in r²SCAN moved their mean barriers by up to 0.7 eV, and the standard errors leave that out.", "A stack has a gap if r²SCAN gives it over 0.3 eV at its one k-point. The others are averaged in, and the mean is unsound if they are the majority.", "By our own rule, a cell is partly crystallised if its cations' strongest Bragg peak is over half a perfect crystal's. Glassy ones have 0.15 to 0.4 of it, and some lie between.", "The hybrid's gaps of these glasses can miss those of real films by about 2 eV either way. Silica's is 9.9 eV against a measured 8.9 (Afanas'ev and Stesmans, 2000)."], "percent_of_stacks_with_a_gap": 90.0, "channel_gap_ev": 0.236, "values": {"electron_barrier_ev": 2.549, "hole_barrier_ev": 1.395, "insulator_gap_ev": 4.18, "density_g_cm3": 4.264, "optical_permittivity": 3.365}, "standard_errors_of_sampling": {"electron_barrier_ev": 0.113, "hole_barrier_ev": 0.059, "insulator_gap_ev": 0.145, "density_g_cm3": 0.027, "optical_permittivity": 0.013}, "standard_deviation_between_stacks_ev": 0.09, "with_the_glass_edges_from": {"r2scan": {"electron_barrier_ev": 1.95, "hole_barrier_ev": 0.125}, "hse06": {"electron_barrier_ev": 2.158, "hole_barrier_ev": 0.832}, "dielectric_dependent_pbe0_at_rest": {"electron_barrier_ev": 2.592, "hole_barrier_ev": 1.509}}, "tests_of_the_structures": {"stacks": {"calculated": 10, "passed": 10}, "cells_of_the_glass": {"calculated": 6, "passed": 5, "partly_crystallised": 1}}, "definitions": "The barrier for holes is the channel's valence edge less the insulator's, and that for electrons is the insulator's conduction edge less the channel's. By our own rule, the glass's valence edge passes over one filled level for every 20 anions, which in oxides usually puts it 0.2 to 0.7 eV under the highest, and with nitrogen can put it further. Its conduction edge passes over up to as many empty levels that are spread over fewer than ten atoms.", "run_times": ["r²SCAN and HSE06 on the channel's crystal in our DFT code (8 atoms): 52 s on 16 vCPUs (AMD EPYC).", "melt and quench of the insulator on the channel with PET-MAD, 10 runs (250 atoms): 715 to 1,162 s each on 16 vCPUs (AMD EPYC, Intel Xeon).", "r²SCAN relaxation of the stack in our DFT code, 10 runs (250 atoms): 519 to 1,511 s each on 16 vCPUs (Intel Xeon).", "melt, quench and vibrations of the glass with PET-MAD, on its energy's gradient, 6 runs (100 atoms): 2,763 to 3,463 s each on 4 vCPUs (AMD EPYC).", "r²SCAN relaxation of the glass in our DFT code, 6 runs (100 atoms): 162 to 831 s each on 16 vCPUs (AMD EPYC, Intel Xeon).", "levels of the glass in our DFT code, once with HSE06 and twice with dielectric-dependent PBE0, 6 runs (100 atoms): 266 to 469 s each on 16 vCPUs (AMD EPYC, Intel Xeon)."]}